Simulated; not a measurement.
{"formula": "AlSbO4", "space_group": "Cmmm", "property": "effective masses", "method": {"name": "r²SCAN without spin–orbit coupling or phonons, as the bare bands' conductivity masses, averaged over each edge's carriers at 300 K", "program": "The DFT code and BoltzTraP2 26.3.1", "known_error": "In our tests against HSE06 with spin–orbit coupling, r²SCAN's mean masses were 8% off for the electrons of 12 semiconductors and 13% off for the holes of nine, which were mostly too light."}, "notes": ["A carrier's mass is the harmonic mean over directions.", "The distance to the next band is the least at one k-point, among the states within 0.1 eV of the edge.", "The remaining notes are on the crystal's structure and ground state.", "The gap in r²SCAN is typically 20 to 30% too narrow, by our tests."], "values": {"electron_mass_mₑ": 0.32, "electron_masses_by_direction_mₑ": {"along a": 0.28, "along c": 0.3, "along b": 0.42}, "electron_density_of_states_mass_mₑ": 0.32, "effective_density_of_conduction_states_at_300_K_per_cm3": 4.5e+18, "conduction_bottom_at": "Γ", "distance_to_the_next_conduction_band_eV": 3.59, "hole_mass_mₑ": 1.4, "hole_masses_by_direction_mₑ": {"along a": 1.1, "along b": 1.5, "along c": 1.8}, "hole_density_of_states_mass_mₑ": 1.4, "effective_density_of_valence_states_at_300_K_per_cm3": 4e+19, "valence_top_at": "Γ", "distance_to_the_next_valence_band_eV": 0.6}, "structure": {"cell": {"a": 6.287, "b": 6.453, "c": 3.016}, "sites": [["Al", "2a", 0, 0, 0], ["Sb", "2c", 0.5, 0, 0.5], ["O", "4h", 0.1895, 0, 0.5], ["O", "4i", 0, 0.2984, 0]], "relaxed_in": "r²SCAN", "starting_structure": "a calculated one from the Materials Project"}, "ground_state": {"method": "r²SCAN", "program": "dft", "energy_above_hull_meV_per_atom": 8, "magnetic_order": "none"}, "notes_on_the_results": {"notes": ["The remaining notes are on the crystal's structure and ground state.", "The crystal lies 8 meV per atom above another structure of this formula, one from OQMD in space group I4_1md."]}, "run_times": {"this_property": ["r²SCAN single point with band energies, 5 runs (6 atoms, 144 k-points): from 6 s (bands at 94 k-points) to 8 s (bands at 320 k-points) on 4 vCPUs (AMD EPYC), summing to 35 s.", "BoltzTraP2, band interpolation and Boltzmann transport (6 atoms, 2 bands, 352 irreducible k-points): 9 s on 4 vCPUs (AMD EPYC).", "Together these used 2.9 vCPU-minutes."]}}